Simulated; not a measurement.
{"material": "amorphous SiO₂/largely crystalline HfO₂ with an oxide layer of 50% Sm and 50% Sr", "family": "dipole layers between amorphous silica and largely crystalline hafnia", "design": {"dopant": "Sm", "codopant": "Sr", "share": 50}, "added_cations_1e14_per_cm2": {"Sm": 3.63, "Sr": 3.63}, "method": "Learned potentials made this structure. NEP89 quenched the two films, and PET-MAD relaxed them, and then, with every mass set to 25 u, melted the middle of the stack at 5000 K, held it at 3200 K for 4.5 ps, cooled it to 1400 K in 9 ps and then to 100 K, and relaxed it. r²SCAN in our DFT code at 500 eV (PAW, Γ point, dipole correction) then relaxed it for up to 12 steps, towards 0.12 eV/Å. Atoms tagged 0 stayed where the potentials put them, and those tagged 2 moved as one body. The undoped stacks' and crystalline oxides' values were calculated beforehand in our DFT code, with the same PAW files. A threshold shift is the vacuum step of a blank, which is the same stack with a layer of HfO₂, less this stack's. The learned potential is poor for open 4f shells, so it melted Y in place of Sm, and only the DFT relaxation tells the two apart. There Sm is trivalent, with its 4f electrons held in the core, so their levels are left out of the gap.", "check_against_measurements": "This method missed its check: for six elements, differences between mean shifts were 0.32 V off, where 0.25 was allowed and predicting no change gives 0.44. That supports a large change's direction, and not its size. The other quantities are unchecked. No measured shift was compared for Sm. Measured with Sr alone, in other stacks: the most negative of five caps of unknown dose (Kirsch et al., Applied Physics Letters, 2008), whose shifts were 0.25 to 0.6 V in size (Sivasubramani et al., VLSI Symposium 2007).", "limits": "There is no silicon channel, gate metal or fixed charge, and the layer was put at the interface by hand. The potentials have no explicit long-range electrostatics. PET-MAD's energies favour large dipoles more than r²SCAN's do, so it probably exaggerates differences between layers. The slab's free faces can set its gap. The melt's height is fixed by an assumed volume for each oxide, which the added thickness mostly repeats.", "note": "This is one small glass. Its step scatters from glass to glass by 0.6 to 1.2 V, depending on the layer, so only the mean of many is a prediction. A state's shares are as our DFT code divides it among the atoms, and another division would give other shares.", "caution": "Some of these results are doubtful; see the notes after them.", "zero_of_the_shifts": "The blank only adds HfO₂ to HfO₂, which should shift nothing, yet its vacuum step lies 0.26 ± 0.05 V from that of the stack with no layer, for an unknown cause. So the zero of these shifts is unsure by about that much, and those from the blank were mostly more negative than the measured ones.", "threshold_shift_of_all_cells_V": {"mean": -0.923, "standard_error": 0.067, "cells": 128, "mean_from_the_stack_with_no_layer": -0.659}, "r2SCAN": {"vacuum_step_hafnia_less_silica_eV": -1.436, "slab_gap_eV": 3.494, "highest_filled_state_shares": {"Si": 0.03, "O": 0.95, "Hf": 0.0, "Sr": 0.01, "Sm": 0.01}, "lowest_empty_state_shares": {"Si": 0.01, "O": 0.48, "Hf": 0.21, "Sr": 0.19, "Sm": 0.12}, "threshold_shift_V": 0.04, "largest_force_left_eV_per_angstrom": 0.147, "dopants": {"Sm": {"effective_coordination_number": 4.58, "oxygen_bond_angstrom": 2.283, "share_of_its_oxygens_on_Si": 0.67, "share_of_its_oxygens_on_Hf": 0.33}, "Sr": {"effective_coordination_number": 5.03, "oxygen_bond_angstrom": 2.485, "share_of_its_oxygens_on_Si": 0.82, "share_of_its_oxygens_on_Hf": 0.29}}, "Si_O_Si_bridges": 40, "oxygens_on_one_Si": 16, "O_O_bonds": 0}, "structure_from_the_learned_potentials": {"cell_angstrom": [10.5, 10.5, 29.0], "elements": "Si O O Si O O O O O O O O O O Si O O O O Si O Si O Si O O O Si O O Si O Si Si O O O O O Si O O Si Si Si Si Si O O O O O O Si Si O O O Si Si Si Si O O O O O O Si Si O O O O Hf O O Hf Hf O O Hf O O O O O Hf Hf O O Hf Hf O O Hf O O O O O Hf O O O Hf Hf Hf O O Hf O O O Hf O O O O O O O O Hf O Hf Hf Hf Hf O O O O O O O O Hf Hf Hf Hf O O O Sr Sr O O O O O O Sm O Sm O O Sm Sr Sm Sr O", "tags": "100111110011010010000000101011011001100100010100000110010011110011111001221221222221111112221121211121212221121212221122112211212111221212221111111111111111111111", "positions_angstrom": [[5.215, 5.836, 9.757], [6.033, 1.217, 6.22], [3.886, 8.082, 8.535], [2.547, 1.608, 11.536], [1.24, 0.678, 11.729], [1.152, 6.548, 11.972], [10.148, 0.486, 9.669], [6.073, 7.175, 10.004], [4.447, 2.524, 7.946], [1.002, 2.716, 5.183], [2.258, 2.916, 12.414], [7.248, 2.87, 11.977], [8.086, 0.843, 7.905], [1.447, 7.947, 9.655], [3.244, 1.565, 8.476], [6.092, 9.52, 7.752], [8.584, 5.766, 11.445], [9.304, 9.105, 7.954], [6.905, 5.936, 5.948], [1.547, 9.244, 5.786], [5.449, 5.414, 8.198], [9.769, 4.477, 8.415], [0.288, 3.91, 7.315], [2.596, 6.413, 5.909], [6.498, 0.39, 12.354], [10.462, 9.365, 5.507], [7.999, 9.593, 10.103], [6.982, 0.121, 6.922], [4.937, 9.029, 12.874], [10.316, 3.936, 12.143], [2.14, 1.703, 5.797], [5.977, 4.796, 10.825], [3.574, 8.102, 13.14], [4.805, 9.402, 8.723], [7.857, 9.764, 5.853], [9.04, 3.613, 9.608], [2.859, 8.3, 14.564], [8.753, 5.523, 7.725], [1.642, 5.239, 5.311], [3.878, 1.488, 16.333], [5.622, 3.816, 6.047], [9.032, 7.354, 5.89], [8.516, 5.862, 6.161], [7.714, 1.426, 12.623], [4.952, 2.414, 6.395], [10.313, 0.099, 11.25], [9.152, 8.893, 6.319], [4.192, 6.049, 5.89], [2.104, 0.169, 5.245], [2.278, 7.878, 5.204], [9.487, 4.816, 5.3], [2.776, 1.977, 9.958], [10.466, 8.968, 11.503], [5.515, 5.344, 6.562], [2.284, 7.912, 8.287], [5.146, 9.766, 10.288], [2.138, 6.531, 7.464], [2.01, 1.713, 7.434], [8.816, 10.342, 8.992], [1.285, 7.975, 11.287], [9.627, 4.661, 10.886], [6.105, 4.026, 12.228], [3.814, 0.082, 8.313], [1.738, 9.137, 7.39], [0.01, 5.402, 9.61], [9.119, 0.798, 12.103], [3.667, 5.709, 10.144], [3.888, 0.833, 12.026], [5.089, 10.286, 11.811], [0.465, 4.179, 5.725], [3.65, 2.209, 5.448], [2.644, 8.634, 11.908], [7.308, 10.077, 23.751], [2.06, 3.066, 23.768], [7.54, 8.289, 19.709], [2.061, 10.071, 23.756], [4.504, 6.563, 23.817], [2.337, 8.31, 19.638], [5.933, 3.066, 22.277], [9.748, 3.07, 23.814], [7.308, 3.074, 23.744], [0.688, 10.072, 22.284], [9.75, 6.573, 23.808], [8.715, 2.956, 19.39], [8.73, 6.548, 20.055], [6.186, 9.991, 20.106], [3.71, 4.786, 18.149], [4.928, 3.143, 18.536], [7.635, 4.77, 19.638], [2.06, 6.573, 23.767], [4.504, 3.061, 23.812], [0.69, 3.072, 22.293], [2.362, 4.821, 19.7], [8.602, 0.728, 17.842], [10.073, 4.821, 21.999], [4.916, 9.909, 18.37], [2.097, 8.319, 21.805], [8.75, 10.045, 20.068], [0.949, 10.044, 20.119], [3.393, 1.659, 17.911], [7.345, 8.32, 21.8], [10.132, 6.617, 18.63], [10.071, 8.322, 21.993], [10.316, 3.292, 16.003], [2.1, 4.824, 21.812], [8.603, 8.321, 23.382], [3.352, 1.314, 23.39], [7.569, 1.251, 19.635], [3.488, 6.599, 19.871], [7.346, 4.829, 21.796], [2.165, 1.404, 19.638], [4.503, 10.064, 23.815], [0.961, 6.604, 20.17], [9.75, 10.071, 23.808], [8.6, 1.321, 23.379], [7.343, 1.322, 21.793], [0.671, 1.33, 18.226], [3.632, 8.203, 17.953], [10.072, 1.324, 21.995], [4.817, 1.314, 21.993], [9.0, 5.028, 18.023], [1.032, 5.032, 18.096], [4.822, 4.817, 22.002], [3.352, 8.313, 23.39], [6.263, 3.091, 20.15], [4.97, 6.506, 18.363], [8.6, 4.821, 23.382], [10.067, 10.029, 18.555], [5.934, 10.067, 22.282], [8.968, 8.279, 18.164], [6.01, 1.294, 18.324], [0.985, 8.229, 18.062], [2.096, 1.326, 21.805], [4.82, 8.315, 21.999], [4.157, 6.576, 13.028], [7.31, 6.572, 23.761], [0.957, 3.171, 20.017], [0.691, 6.572, 22.29], [5.939, 6.567, 22.287], [3.355, 4.814, 23.395], [10.292, 3.327, 17.999], [6.223, 6.56, 20.084], [3.408, 10.127, 19.678], [3.495, 3.041, 19.99], [7.031, 0.898, 16.051], [8.817, 4.125, 13.97], [6.179, 8.317, 18.155], [4.696, 0.071, 16.386], [6.236, 4.77, 18.184], [2.719, 1.654, 15.283], [4.727, 6.38, 16.273], [6.651, 4.978, 13.511], [1.473, 3.115, 14.494], [4.968, 2.763, 16.254], [2.69, 6.979, 16.131], [2.564, 4.943, 14.85], [7.949, 1.814, 14.167], [2.772, 5.088, 11.935], [8.508, 7.337, 9.571], [4.763, 4.674, 14.864], [6.616, 7.153, 12.293], [4.654, 3.69, 12.83]]}, "structure_after_r2SCAN": {"cell_angstrom": [10.5, 10.5, 29.0], "elements": "Si O O Si O O O O O O O O O O Si O O O O Si O Si O Si O O O Si O O Si O Si Si O O O O O Si O O Si Si Si Si Si O O O O O O Si Si O O O Si Si Si Si O O O O O O Si Si O O O O Hf O O Hf Hf O O Hf O O O O O Hf Hf O O Hf Hf O O Hf O O O O O Hf O O O Hf Hf Hf O O Hf O O O Hf O O O O O O O O Hf O Hf Hf Hf Hf O O O O O O O O Hf Hf Hf Hf O O O Sr Sr O O O O O O Sm O Sm O O Sm Sr Sm Sr O", "tags": "100111110011010010000000101011011001100100010100000110010011110011111001221221222221111112221121211121212221121212221122112211212111221212221111111111111111111111", "positions_angstrom": [[5.215, 5.887, 9.718], [6.033, 1.217, 6.22], [3.886, 8.082, 8.535], [2.571, 1.472, 11.472], [1.223, 0.603, 11.776], [0.985, 6.622, 12.014], [10.19, 0.527, 9.634], [6.088, 7.208, 10.02], [4.447, 2.524, 7.946], [1.002, 2.716, 5.183], [2.215, 2.828, 12.19], [7.092, 2.645, 11.571], [8.086, 0.843, 7.905], [1.345, 7.878, 9.593], [3.244, 1.565, 8.476], [6.092, 9.52, 7.752], [8.534, 5.694, 11.468], [9.304, 9.105, 7.954], [6.905, 5.936, 5.948], [1.547, 9.244, 5.786], [5.449, 5.414, 8.198], [9.769, 4.477, 8.415], [0.288, 3.91, 7.315], [2.596, 6.413, 5.909], [6.519, 0.232, 12.46], [10.462, 9.365, 5.507], [8.062, 9.672, 10.13], [6.982, 0.121, 6.922], [4.893, 8.897, 12.783], [10.183, 3.8, 12.168], [2.14, 1.703, 5.797], [6.019, 4.808, 10.686], [3.449, 8.093, 12.994], [4.805, 9.402, 8.723], [7.857, 9.764, 5.853], [8.988, 3.588, 9.565], [2.64, 8.408, 14.336], [8.753, 5.523, 7.725], [1.642, 5.239, 5.311], [3.79, 0.831, 15.785], [5.622, 3.816, 6.047], [9.032, 7.354, 5.89], [8.516, 5.862, 6.161], [7.666, 1.415, 12.463], [4.952, 2.414, 6.395], [10.285, 0.087, 11.204], [9.152, 8.893, 6.319], [4.192, 6.049, 5.89], [2.104, 0.169, 5.245], [2.278, 7.878, 5.204], [9.487, 4.816, 5.3], [2.744, 1.892, 9.932], [10.403, 8.965, 11.436], [5.515, 5.344, 6.562], [2.284, 7.912, 8.287], [5.212, 9.772, 10.26], [2.138, 6.531, 7.464], [2.01, 1.713, 7.434], [8.85, 10.368, 8.965], [1.206, 7.974, 11.218], [9.536, 4.563, 10.894], [6.046, 3.848, 11.96], [3.814, 0.082, 8.313], [1.738, 9.137, 7.39], [0.021, 5.311, 9.678], [9.135, 0.8, 12.109], [3.675, 5.805, 10.116], [3.902, 0.724, 12.006], [5.121, 10.194, 11.795], [0.465, 4.179, 5.725], [3.65, 2.209, 5.448], [2.622, 8.62, 11.693], [7.238, 9.486, 23.166], [1.99, 2.474, 23.183], [7.464, 7.714, 19.116], [1.991, 9.479, 23.171], [4.434, 5.972, 23.232], [2.245, 7.725, 19.07], [5.863, 2.475, 21.692], [9.678, 2.478, 23.229], [7.238, 2.482, 23.159], [0.618, 9.48, 21.699], [9.68, 5.982, 23.223], [8.608, 2.409, 18.931], [8.649, 5.986, 19.487], [6.118, 9.419, 19.535], [3.62, 4.16, 17.53], [4.85, 2.534, 17.97], [7.51, 4.228, 19.049], [1.99, 5.982, 23.182], [4.434, 2.469, 23.227], [0.62, 2.481, 21.708], [2.278, 4.211, 19.105], [8.57, 0.23, 17.281], [10.003, 4.229, 21.414], [4.819, 9.36, 17.825], [2.027, 7.727, 21.22], [8.679, 9.464, 19.469], [0.857, 9.418, 19.519], [3.372, 0.915, 17.392], [7.275, 7.729, 21.214], [10.044, 6.016, 18.067], [10.001, 7.731, 21.408], [10.03, 2.726, 15.648], [2.03, 4.232, 21.226], [8.533, 7.73, 22.796], [3.282, 0.722, 22.805], [7.496, 0.669, 19.071], [3.386, 5.987, 19.269], [7.276, 4.237, 21.21], [2.109, 0.779, 19.08], [4.433, 9.472, 23.23], [0.877, 6.031, 19.594], [9.68, 9.48, 23.222], [8.53, 0.73, 22.793], [7.273, 0.73, 21.208], [0.63, 0.735, 17.67], [3.556, 7.693, 17.456], [10.002, 0.733, 21.409], [4.747, 0.723, 21.408], [8.864, 4.47, 17.458], [0.896, 4.385, 17.598], [4.752, 4.226, 21.417], [3.282, 7.722, 22.805], [6.165, 2.523, 19.568], [4.86, 5.947, 17.787], [8.53, 4.229, 22.797], [9.984, 9.451, 17.96], [5.864, 9.475, 21.697], [8.895, 7.702, 17.57], [5.975, 0.709, 17.755], [0.926, 7.587, 17.436], [2.026, 0.734, 21.22], [4.75, 7.723, 21.414], [3.9, 6.525, 13.008], [7.24, 5.981, 23.176], [0.877, 2.548, 19.492], [0.621, 5.98, 21.705], [5.869, 5.976, 21.702], [3.285, 4.223, 22.81], [10.153, 2.682, 17.585], [6.147, 5.966, 19.496], [3.343, 9.534, 19.197], [3.401, 2.433, 19.394], [6.958, 0.428, 15.47], [8.69, 4.188, 14.104], [6.097, 7.752, 17.594], [4.664, -0.545, 15.796], [6.129, 4.181, 17.561], [2.607, 1.165, 14.803], [4.605, 5.965, 15.78], [6.52, 4.669, 13.337], [1.107, 2.574, 14.061], [4.897, 2.09, 15.777], [2.488, 6.646, 15.54], [2.287, 4.526, 14.44], [7.789, 1.968, 13.96], [2.543, 5.016, 11.785], [8.519, 7.374, 9.66], [4.531, 4.069, 14.609], [6.429, 6.9, 12.345], [4.557, 3.495, 12.41]]}, "notes_on_the_results": {"known_limit": "Where our DFT code holds a lanthanide's 4f shell in the core, it uses pslibrary's PAW files with an added f projector. That projector was set by agreement with VASP, so a repeat in VASP isn't wholly independent. "}, "run_times": ["melt and quench of 2 cells with the learned potential PET-MAD, 64 runs (162 atoms): 2,085 to 5,682 s each on 4 vCPUs (AMD EPYC, Intel Xeon).", "r²SCAN relaxation in our DFT code, 128 runs (162 atoms): 158 to 825 s each on 16 vCPUs (AMD EPYC, Intel Xeon).", "HSE06 single point in our DFT code, 4 runs (162 atoms): 717 to 1,024 s each on 16 vCPUs (Intel Xeon)."]}